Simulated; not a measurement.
{"material": "amorphous Ti₀.₆Tb₀.₄O₁.₈ on GaN", "family": "amorphous insulators on GaN and silicon carbide", "design": {"channel": "GaN", "host": "Ti", "guest": "Tb", "share": 0.4, "nitrogen": 0}, "what": "band alignment of amorphous Ti₀.₆Tb₀.₄O₁.₈ on GaN(0001)", "method": "The line-up is the mean of 10 stacks in r²SCAN, and the insulator's edges are the median of 6 vibrating cells in dielectric-dependent PBE0. All were quenched with the learned potential PET-MAD. The channel's edges are HSE06's, with spin–orbit coupling. The code is our DFT code, but for the channel's lattice and spin–orbit shift and the permittivity, which are VASP's. The interfaces are abrupt, with no interlayer. A stack has a gap if r²SCAN gives it over 0.3 eV at its one k-point. The others are averaged in, and the barriers are unsound if they are the majority. The optical permittivity is from r²SCAN in VASP.", "check_against_measurements": {"summary": "Barriers for holes were compared with 18 photoemission values from three groups, mostly of simple oxides on GaN. A change of insulator within one group's values was 0.63 eV off, against 1.03 eV for predicting no change, but among the metal oxides alone it was hardly better than predicting no change. Barriers for electrons failed the same check (1.6 eV off, no better than no change), and oxynitrides, the interface's own dipole and the other properties are unchecked.", "properties": {"barrier for holes": {"bar": "missed, with an error in a change of 0.63 eV, where 0.5 was allowed and predicting no change gives 1.03", "least_change_taken_as_resolved": "0.65 eV"}}, "failed": {"barrier for electrons": "an error in a change of 1.63 eV, against a bar of 0.50 and 1.60 for predicting no change"}}, "known_limit": "Against 12 measured cases on GaN and SiC, ten of this method's conduction edges were within about 0.8 eV, as often high as low. MgO's was about 3 eV too low, and that of an oxide of Al and Ti 1.5 eV too high. So a change in the barrier for electrons between insulators was no better than predicting none. Where our DFT code holds a lanthanide's 4f shell in the core, it uses pslibrary's PAW files with an added f projector. That projector was set by agreement with VASP, so a repeat in VASP isn't wholly independent.", "caveats": ["The learned potential treated Tb as Y. DFT has Tb with its 4f shell in the core, so the edges leave out any 4f levels.", "By our own rule, a cell is partly crystallised if its cations' strongest Bragg peak is over half a perfect crystal's. Glassy ones have 0.15 to 0.4 of it, and some lie between.", "The hybrid's gaps of these glasses can miss those of real films by about 2 eV either way. Silica's is 9.9 eV against a measured 8.9 (Afanas'ev and Stesmans, 2000), and MgO's barriers on GaN are 2.3 eV for holes and 0.1 for electrons, against a measured 1.2 and 2.8 (Supardan and colleagues, 2019)."], "against_photoemission": "This very pair wasn't compared. In the check's TiO₂ on GaN, the insulator's conduction edge over the channel's valence edge is 0.53 eV above one group's measured value, and the barrier for holes is 0.34 eV above one group's measured value. This design may miss by another amount.", "percent_of_stacks_with_a_gap": 100.0, "channel_gap_ev": 3.154, "values": {"electron_barrier_ev": 1.05, "hole_barrier_ev": 0.942, "insulator_gap_ev": 5.146, "density_g_cm3": 5.376, "optical_permittivity": 4.337}, "standard_errors_of_sampling": {"electron_barrier_ev": 0.089, "hole_barrier_ev": 0.1, "insulator_gap_ev": 0.154, "density_g_cm3": 0.04, "optical_permittivity": 0.047}, "partly_crystallised_but_counted_with_the_rest": {"stacks": "1 of 10", "cells_of_the_glass": "0 of 6"}, "definitions": "The barrier for holes is the channel's valence edge less the insulator's, and that for electrons is the insulator's conduction edge less the channel's. By our own rule, the glass's valence edge passes over one filled level for every 20 anions, which in oxides usually puts it 0.2 to 0.7 eV under the highest, and with nitrogen can put it further. Its conduction edge passes over up to as many empty levels that are spread over fewer than ten atoms.", "run_times": ["r²SCAN and HSE06 on the channel's crystal in our DFT code (4 atoms): 11 s on 16 vCPUs (Intel Xeon).", "melt, quench and vibrations of the glass with PET-MAD, 6 runs (98 atoms): 2,085 to 2,365 s each on 4 vCPUs (AMD EPYC).", "r²SCAN relaxation of the glass in our DFT code, 6 runs (98 atoms): 110 to 521 s each on 16 vCPUs (AMD EPYC, Intel Xeon).", "levels of the glass in our DFT code, once with HSE06 and twice with dielectric-dependent PBE0, 6 runs (98 atoms): 219 to 518 s each on 16 vCPUs (AMD EPYC, Intel Xeon).", "melt and quench of the insulator on the channel with PET-MAD, 10 runs (289 atoms): 885 to 2,117 s each on 16 vCPUs (AMD EPYC, Intel Xeon).", "r²SCAN relaxation of the stack in our DFT code, 10 runs (379 atoms): 590 to 1,278 s each on 16 vCPUs (AMD EPYC, Intel Xeon)."]}